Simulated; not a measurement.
{"formula": "Rb2Sn2(NH3)", "space_group": "P2_1/c", "property": "Bader charges", "method": {"name": "r²SCAN+rVV10, with Bader's analysis of the density", "program": "our DFT code", "known_error": "In our tests on over 100 crystals, our DFT code's and VASP's mean charges of an element differed by 0.01 e in the median, and by about 0.3 e at most, in perchlorates, where our DFT code's match a calculation with all the electrons."}, "notes": ["Sites are numbered by element in the order of the structure's list, and are given only where an element's atoms differ by 0.05 e or more.", "A Bader charge is not an oxidation state: in a salt it's usually smaller, and in an alloy it also counts how the atoms share the space.", "Our own script averages the atoms' charges, and gives any maximum of the density on a bond between two like atoms of a non-metal or metalloid to those atoms.", "The values leave out spin–orbit coupling.", "The remaining notes are on the crystal's structure and ground state.", "The gap in r²SCAN+rVV10 is typically 20 to 30% too narrow, by our tests."], "values": {"mean_charges_e": {"Rb": 0.76, "Sn": -0.69, "N": -1.23, "H": 0.36}, "charges_of_unlike_sites_e": {"Sn1": -0.67, "Sn2": -0.7, "Sn3": -0.73, "Sn4": -0.66}, "mean_basin_volumes_Å3": {"Rb": 31.4, "Sn": 48.0, "N": 20.1, "H": 4.7}}, "structure": {"cell": {"a": 13.245, "b": 9.344, "c": 13.112, "beta": 107.84}, "sites": [["Rb", "4e", 0.0347, 0.1965, 0.491], ["Rb", "4e", 0.0762, 0.5506, 0.3208], ["Rb", "4e", 0.3678, 0.2194, 0.5805], ["Rb", "4e", 0.4135, 0.7104, 0.5634], ["Sn", "4e", 0.1878, 0.5826, 0.8518], ["Sn", "4e", 0.1894, 0.5185, 0.6324], ["Sn", "4e", 0.217, 0.2139, 0.2899], ["Sn", "4e", 0.3855, -0.0004, 0.3149], ["N", "4e", 0.1733, 0.5649, 0.1345], ["N", "4e", 0.4232, 0.5737, 0.3545], ["H", "4e", 0.1945, 0.5659, 0.0655], ["H", "4e", 0.2004, 0.66, 0.1719], ["H", "4e", 0.2144, 0.0164, 0.6814], ["H", "4e", 0.3712, 0.0097, 0.8466], ["H", "4e", 0.3781, 0.6627, 0.3264], ["H", "4e", 0.4632, 0.5533, 0.3003]], "relaxed_in": "r²SCAN+rVV10", "starting_structure": "a calculated one from the Materials Project"}, "ground_state": {"method": "r²SCAN+rVV10", "program": "our DFT code", "energy_above_hull_meV_per_atom": 0, "magnetic_order": "none"}, "run_times": {"this_property": ["Our DFT code, r²SCAN+rVV10 single point with Bader charges (64 atoms, 24 k-points): 52 s on 16 vCPUs (AMD EPYC)."]}}